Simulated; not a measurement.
{"formula": "Cu2MnSnSe2S2", "space_group": "C2", "property": "orbital make-up of the electronic states", "method": {"name": "r²SCAN, with Löwdin's projections of the states", "program": "our DFT code", "known_error": "In our tests on 61 crystals, our DFT code and VASP agreed within 0.05 eV on a centre and 1 point on a share nine times in ten, but another choice of orbitals often changes a share by 10 to 60% of itself, and typically moves a centre by 0.1 eV, or by 0.3 for an early metal's d and 0.7 for a metal's p."}, "notes": ["Our DFT code projects the states on free atoms' orbitals, made orthogonal by Löwdin's method, and our own script averages over energy, so counts and shares are approximate.", "A shell's centre is the mean energy of the middle 80% of its filled states, over all its element's atoms, and its marks are the means around their 10% and 90% points. Its count includes its share of the bonds, so a formally empty shell has one too.", "The shares of the highest filled and the lowest empty state are means over any states that are degenerate with them. Those within 0.3 eV can differ, since a flatter band nearby can outweigh that state.", "The rest of the states lies in shells that aren't named, such as most elements' outer s, or in no orbital, as between the atoms. Most metals' empty p shells aren't projected on, so their neighbours' counts and shares take in part of that weight.", "These states are calculated without spin–orbit coupling, which would split Se 4p and Sn 5p.", "The remaining notes are on the crystal's structure and ground state.", "r²SCAN can choose the wrong magnetic order, or give one to a crystal that really has none."], "caution": "The crystal's structure or ground state is in some doubt; see the notes after the results.", "values": {"filled_shells": {"Cu 3d": {"electrons_per_atom": 9.8, "centre_eV": -1.85, "lower_mark_eV": -3.8, "upper_mark_eV": -0.8}, "Mn 3d": {"electrons_per_atom": 5.3, "centre_eV": -3.28, "lower_mark_eV": -4.8, "upper_mark_eV": -1.6}, "Sn 5s": {"electrons_per_atom": 1.3, "centre_eV": -8.77, "lower_mark_eV": -14.4, "upper_mark_eV": -4.4}, "Sn 5p": {"electrons_per_atom": 2.0, "centre_eV": null, "lower_mark_eV": null, "upper_mark_eV": -1.9}, "Se 4p": {"electrons_per_atom": 4.8, "centre_eV": -3.58, "lower_mark_eV": -5.7, "upper_mark_eV": -0.9}, "S 3p": {"electrons_per_atom": 4.8, "centre_eV": -4.17, "lower_mark_eV": -6.0, "upper_mark_eV": -1.1}}, "shares_within_0.3_eV_of_the_valence_band_top_percent": {"Cu 3d": 43, "Se 4p": 25, "S 3p": 20, "Mn 3d": 7, "Sn 5p": 1, "the rest": 3}, "shares_within_0.3_eV_of_the_conduction_band_bottom_percent": {"Sn 5s": 20, "Se 4p": 19, "S 3p": 16, "Mn 3d": 13, "Cu 3d": 6, "Sn 5p": 1, "the rest": 26}, "shares_of_the_highest_filled_state_percent": {"Cu 3d": 40, "Se 4p": 26, "S 3p": 22, "Mn 3d": 8, "Sn 5p": 1, "the rest": 3}, "shares_of_the_lowest_empty_state_percent": {"Sn 5s": 22, "Se 4p": 15, "S 3p": 13, "Mn 3d": 8, "Cu 3d": 3, "the rest": 39}}, "structure": {"cell": {"a": 12.428, "b": 5.614, "c": 5.63, "beta": 116.69}, "sites": [["Cu", "4c", 0.2503, 0, 0.2788], ["Mn", "2a", 0, 0.4815, 0], ["Sn", "2b", 0, 0.0066, 0.5], ["Se", "4c", 0.138, 0.746, 0.8919], ["S", "4c", 0.1333, 0.2512, 0.3821]], "relaxed_in": "r²SCAN", "starting_structure": "a calculated one from the Open Quantum Materials Database"}, "ground_state": {"method": "r²SCAN", "program": "our DFT code", "energy_above_hull_meV_per_atom": 25, "magnetic_order": "antiferromagnetic"}, "notes_on_the_results": {"notes": ["Part of Sn 5p lies far down, among the s bands, which pull its lower mark down to −13.8 eV, and can pull its centre too, which comes out at −6.16 eV, so neither is given as a value.", "Energies are from the valence-band top, and states are counted down to −12 eV, or −17 for Sn 5s, Sn 5p, Se 4p and S 3p. A shell may have gaps between its marks, so its centre is a mean and needn't be a level. Weight in a distant band can pull a mark far out, and the centre too.", "The remaining notes are on the crystal's structure and ground state.", "Without a U, the gap in r²SCAN of a compound with moments on an open d shell can be several times too narrow."]}, "run_times": {"this_property": ["Our DFT code, r²SCAN single point with density of states (16 atoms, 6×6×6 k-mesh, 11×11×11 k-mesh for the density of states, spin-polarised): 4.8 min on 16 vCPUs (AMD EPYC)."]}}